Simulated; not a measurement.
{"formula": "KLiYF5", "space_group": "P2_1/c", "property": "point defect", "of": {"defect": "F vacancy", "site": ["F", "4e", 0.044, 0.5095, 0.8249]}, "method": {"name": "r²SCAN supercell at one k-point, searched from several starting structures in PBEsol, corrected for its size, and set against HSE06's band edges", "program": "VASP 6.6.1, with our DFT code for the band edges and the permittivity, and pydefect 0.10.1 for the correction", "known_error": "Seven anion vacancies' levels were 0.6 eV from measured ones on average; formation energies were 0.5 eV off for Schottky and Frenkel pairs, nearly all in halides, and a like calculation of neutral oxygen vacancies was 0.8 eV off."}, "notes": ["The remaining notes are on the crystal's structure and ground state.", "The gap of a halide in r²SCAN is typically 25 to 35% too narrow, by our tests."], "caution": "Some of these results are doubtful; see the notes after them.", "values": {"host_band_gap_eV": 9.56, "stable_charges": [1, 0, -1], "transition_levels": [{"charges": "+1/0", "above_valence_band_eV": 7.37, "below_conduction_band_eV": 2.19}, {"charges": "0/-1", "above_valence_band_eV": 8.71, "below_conduction_band_eV": 0.85}], "formation_energy_with_fermi_level_at_valence_band_top_eV": {"+1": -6.56, "0": 0.81, "-1": 9.52}, "formation_energy_with_fermi_level_in_mid_gap_eV": -1.78, "growth_for_these_energies": {"favours_the_defect": "most", "chemical_potentials_from_elements_at_0_K_eV": {"F": -6.04}, "in_equilibrium_with": ["elemental K", "elemental Y", "solid LiF from the Materials Project"]}, "opposite_growth": {"chemical_potentials_from_elements_at_0_K_eV": {"F": -1.09}, "in_equilibrium_with": ["F₂ gas at 1000 K and 1 bar"], "adds_to_formation_energy_eV": 4.95}, "unpaired_electrons": {"+1": 0, "0": 1, "-1": 0}, "capture_of_a_carrier": {"charge_before": 0, "captures": "hole", "zero_phonon_line_eV": 7.37, "relaxation_energy_eV": 1.78, "mean_phonon_energy_meV": 38, "huang_rhys_factor": 46.3, "classical_barrier_to_nonradiative_capture_eV": 4.39, "emission_peak_if_radiative_eV": 5.59, "emission_width_at_300_K_eV": 0.78}}, "structure": {"cell": {"a": 6.447, "b": 11.697, "c": 6.269, "beta": 113.58}, "sites": [["K", "4e", 0.0551, 0.1508, 0.0408], ["Li", "4e", 0.4394, 0.745, 0.5391], ["Y", "4e", 0.3176, 0.5026, 0.18], ["F", "4e", 0.044, 0.5095, 0.8249], ["F", "4e", 0.276, 0.6966, 0.2218], ["F", "4e", 0.2908, 0.175, 0.7834], ["F", "4e", 0.3345, 0.5331, 0.549], ["F", "4e", 0.4619, 0.1058, 0.4627]], "relaxed_in": "r²SCAN", "starting_structure": "a measured one from the Crystallography Open Database"}, "ground_state": {"method": "r²SCAN", "program": "our DFT code", "energy_above_hull_meV_per_atom": 0, "magnetic_order": "none"}, "notes_on_the_results": {"notes": ["Charges from +1 to −1 were calculated, in a supercell of 96 atoms whose images lie 10.6 Å apart. There, at one mean-value k-point, away from Γ, VASP relaxed nine defect structures with PBEsol, and then, with r²SCAN, the best at each charge that the defect held. A relaxation stops, often at its first step in the second functional, once it is predicted to gain under 4 meV more in the first or 8 meV in the second, and that gain is counted. One that runs out of steps may have up to 50 meV left. The size correction (after Kumagai and Oba) uses a static permittivity of 6.5 to 6.7 by axis. Of three sites it is on the one that is lowest at a charge of +1, by 0.09 and 0.14 eV in PBEsol. Its other charges were started only there, and on another site its levels may differ. Of the five sites that F has, only three were calculated.", "Aligned by the mean electrostatic potential, HSE06's valence-band top lies 1.06 eV below r²SCAN's, and its conduction-band bottom 0.31 eV above r²SCAN's, whose gap is 8.19 eV with the supercell's settings. Unless it is said below, a deep level stays put while those edges move, so its depth changes by that edge's shift.", "At a charge of +1, its 2 nearest Y (at first 2.22 to 2.32 Å away) move about 0.25 Å outwards, its 2 nearest F (at first 2.49 to 2.67 Å away) move by 0.1 to 0.9 Å inwards, and its 2 nearest K (at first 2.61 to 2.69 Å away) move about 0.05 Å outwards. At a charge of 0, with one unpaired electron and 68% of the atoms' spin on two Y, its 2 nearest Y (at first 2.22 to 2.32 Å away) move by under 0.05 Å on average, its 2 nearest F (at first 2.49 to 2.67 Å away) move about 0.05 Å inwards, and its 2 nearest K (at first 2.61 to 2.69 Å away) move by under 0.05 Å on average. At a charge of −1, its 2 nearest Y (at first 2.22 to 2.32 Å away) move about 0.1 Å inwards, its 2 nearest F (at first 2.49 to 2.67 Å away) move about 0.05 Å outwards, and its 2 nearest K (at first 2.61 to 2.69 Å away) move about 0.05 Å inwards.", "At a charge of 0 the defect can capture a hole from the valence-band top, which frees 7.37 eV. The atoms then move, by 5.4 amu^½ Å in mass-weighted distance, and give 1.78 eV to phonons, so the emission peaks at 5.59 eV. Of that relaxation, 0.57 eV is the correction for the cell's size, mostly for the ions' polarisation beyond it. The motion and its forces are only those within the cell. By the forces that set off that motion, the phonons' mean energy is 38 meV, and so the Huang–Rhys factor is 46. That makes the band 0.62 eV wide at half its height in the cold, and 0.78 eV at 300 K. The two states' parabolas cross 4.4 eV up, which is the classical barrier to capture without light. Any error in HSE06's gap passes into these energies. Stiff modes rule the phonons' mean energy, so the Huang–Rhys factor is a lower bound. The hole is taken from its band's edge, though by this method it first traps itself in this crystal, by 2.01 eV, which would lower the zero-phonon line by as much. In our tests in GaN, this method's emission peaks were 0.15 to 0.9 eV too low.", "F₂ is taken as no richer than at 1000 K and 1 bar, and all else is at 0 K. With the Fermi level less than 6.56 eV above the valence-band top, or less than 0.04 eV below the conduction-band bottom, its energy is below zero, so it would form until it had pushed the Fermi level back.", "By this method, the last electron at a charge of −1 is bound hardly more deeply, if at all, than one that traps itself in the perfect crystal, which gains 0.84 eV with its self-interaction avoided. So it may belong or pass to the host, and that charge may not be stable. HSE06 often makes so wide a gap too narrow, by a few tenths of an eV or, in the widest, by over 2 eV, so levels may lie further from one edge or both than is given, and one just inside the true gap may be missed. The edges' error also passes into the formation energies of charged states, and of those with a shallow or localised carrier."]}, "run_times": {"this_property": ["Our DFT code, r²SCAN single point (32 atoms, 24 k-points): 24 s on 4 vCPUs (Intel Xeon).", "Our DFT code, HSE06 single point with band energies (32 atoms, 12 k-points, bands at 3 k-points): 2.0 min on 16 vCPUs (Intel Xeon).", "Our DFT code, r²SCAN single point with band energies (32 atoms, 48 k-points, bands at 4 k-points): 14 s on 16 vCPUs (Intel Xeon).", "Our DFT code, r²SCAN DFPT Γ-point phonons, permittivity and Born charges with their ground state (32 atoms, 24 k-points, further k-points of its own for the field's response): 87 s on 16 vCPUs (AMD EPYC).", "pydefect, finite-size charge corrections, 10 runs: 2 to 4 s each on 4 vCPUs, summing to 23 s.", "Its runs, timed or not, include those on the perfect crystal, and any on an element, but not those behind its hull of competing phases."]}}